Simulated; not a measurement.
{"formula": "CsFe(SeO4)2", "space_group": "P-3m1", "property": "phonon spectrum", "method": {"name": "harmonic phonons by finite displacements in r²SCAN+U", "program": "Our DFT code for the forces and phonopy 4.13 for the dynamical matrices, with our own scripts for the force constants, their interpolation and the sums", "known_error": "In our tests of r²SCAN, 11 of 136 crystals with a measured structure had an imaginary mode, and in 7 crystals whose lowest mode was at 20i to 73i cm⁻¹, VASP's lay within 9 cm⁻¹ of it. Those tests had phonopy's usual interpolation, and not this one, which hasn't been tested against measurement. It's least sure for the softest sound waves, which it can make too stiff or too soft, above all in layers, chains or molecules."}, "notes": ["The force constants are from frozen waves at 6 distinct wavevectors, on a superlattice that is at least 10 Å across.", "Its magnetic state has less symmetry than its space group, as has any distortion that comes with it, which can split modes, and where it makes two kinds of one named point, the softer is listed.", "The LO–TO splitting is from Born charges and ε∞ found by perturbation theory in our DFT code with PBEsol+U, on the crystal as relaxed in PBEsol+U, with a U of 3.5 eV on Fe, so the longitudinal modes and the highest frequency are less sure than the rest.", "The zone's boundary is listed only where a wave doubles the cell.", "A negative frequency is an imaginary one.", "The remaining notes are on the crystal's structure and ground state.", "In our tests on oxides, the gap in r²SCAN with a U missed measured ones by 0.5 eV on average, and was about as often too wide as too narrow.", "r²SCAN+U can choose the wrong magnetic order, or give one to a crystal that really has none."], "caution": "Some of these results are doubtful; see the notes after them.", "structure": {"cell": {"a": 5.412, "c": 8.556}, "sites": [["Cs", "1a", 0, 0, 0], ["Fe", "1b", 0, 0, 0.5], ["Se", "2d", "1/3", "2/3", 0.295], ["O", "2d", "1/3", "2/3", 0.1063], ["O", "6i", 0.1672, 0.8328, 0.3569]], "relaxed_in": "r²SCAN+U (U = 2.5 eV on Fe)", "starting_structure": "a calculated one from the Materials Cloud three-dimensional crystals database, as copied in the data set Massive Atomic Diversity"}, "values": {"has_imaginary_modes": true, "most_imaginary_frequency_cm-1": -128, "most_imaginary_at": "A", "highest_frequency_cm-1": 998, "optical_frequencies_at_gamma_cm-1": [-128, -77, -75, 41, 59, 59, 67, 138, 138, 142, 144, 175, 201, 204, 273, 274, 313, 315, 317, 344, 389, 391, 392, 418, 419, 824, 825, 840, 841, 914, 925, 926, 979], "frequencies_at_zone_boundary_cm-1": {"A": [-128, -78, -77, 36, 36, 39, 40, 47, 47, 69, 133, 134, 145, 147, 176, 203, 205, 274, 274, 315, 316, 321, 385, 389, 390, 391, 419, 419, 824, 825, 840, 841, 922, 925, 978, 978], "M": [-98, -11, 32, 54, 59, 59, 92, 108, 121, 121, 137, 140, 176, 178, 182, 207, 225, 250, 278, 289, 293, 304, 360, 366, 392, 418, 420, 428, 828, 844, 869, 897, 910, 928, 933, 998], "L": [-97, 22, 40, 50, 55, 62, 92, 108, 118, 126, 135, 141, 174, 176, 181, 206, 227, 249, 277, 289, 294, 306, 358, 366, 391, 412, 419, 436, 828, 844, 871, 898, 908, 930, 931, 995]}, "dispersion_cm-1": {"(ζ, 0, 0)": {"ζ = 0": [-128, -77, -75, 0, 0, 0, 41, 59, 60, 67, 138, 139, 143, 144, 175, 203, 273, 274, 303, 313, 315, 317, 344, 389, 391, 391, 419, 421, 824, 825, 840, 914, 925, 926, 955, 979], "ζ = 1/4*": [-104, -56, 22, 38, 47, 55, 63, 64, 97, 103, 137, 144, 151, 155, 173, 207, 262, 264, 277, 297, 307, 310, 348, 380, 389, 414, 420, 425, 827, 843, 847, 908, 917, 926, 942, 992], "ζ = 1/2": [-97, -9, 31, 54, 59, 59, 93, 108, 121, 122, 139, 140, 175, 178, 182, 209, 225, 250, 278, 289, 294, 303, 359, 367, 392, 418, 420, 428, 829, 845, 869, 898, 910, 928, 933, 998]}, "(ζ, ζ, 0)": {"ζ = 0": [-128, -77, -75, 0, 0, 0, 41, 59, 60, 67, 138, 139, 142, 145, 175, 202, 273, 273, 304, 313, 315, 317, 344, 389, 391, 391, 418, 421, 824, 825, 840, 914, 925, 926, 956, 979], "ζ = 1/3*": [27, 38, 39, 54, 59, 59, 101, 110, 110, 141, 141, 151, 164, 165, 176, 223, 247, 248, 260, 284, 284, 299, 356, 357, 403, 414, 425, 425, 840, 841, 870, 902, 902, 930, 930, 996], "ζ = 1/2": [-97, -9, 31, 54, 59, 59, 93, 108, 121, 122, 139, 140, 175, 178, 182, 209, 225, 250, 278, 289, 294, 303, 359, 367, 392, 418, 420, 428, 829, 845, 869, 898, 910, 928, 933, 998]}, "(0, 0, ζ)": {"ζ = 0": [-128, -77, -75, 0, 0, 0, 41, 59, 59, 83, 138, 139, 142, 144, 175, 201, 204, 273, 274, 315, 317, 321, 378, 389, 391, 391, 418, 419, 824, 825, 840, 841, 922, 925, 972, 979], "ζ = 1/4*": [-128, -77, -76, 22, 22, 25, 40, 55, 55, 77, 135, 136, 144, 146, 175, 202, 204, 273, 274, 315, 316, 321, 381, 389, 391, 391, 419, 419, 824, 825, 840, 841, 922, 925, 974, 980], "ζ = 1/3*": [-128, -78, -77, 28, 28, 32, 40, 52, 52, 74, 134, 135, 144, 146, 176, 203, 205, 273, 274, 315, 316, 321, 383, 389, 391, 391, 419, 419, 824, 825, 840, 841, 922, 925, 976, 979], "ζ = 1/2": [-128, -78, -77, 36, 36, 39, 40, 47, 47, 69, 133, 134, 145, 147, 176, 203, 205, 274, 274, 315, 316, 321, 385, 389, 390, 391, 419, 419, 824, 825, 840, 841, 922, 925, 978, 978]}}, "density_of_states": {"bin_width_cm-1": 50, "percent_of_modes": [5, 12, 12, 8, 5, 11, 4, 7, 9, 0, 0, 0, 0, 0, 0, 0, 6, 3, 9, 3], "percent_imaginary": 5.0}, "mean_frequency_cm-1": null, "zero_point_energy_meV_per_atom": null, "vibrational_entropy_J_per_K_mol_atoms": null, "isochoric_heat_capacity_J_per_K_mol_atoms": null}, "ground_state": {"method": "r²SCAN+U", "program": "our DFT code", "energy_above_hull_meV_per_atom": 46, "magnetic_order": "antiferromagnetic"}, "notes_on_the_results": {"notes": ["For the interpolation, each force constant, apart from the dipoles' part, which is summed by Ewald's method, is shared among its pair's periodic images, with weights that fall as the seventh power of their distance, and the shares are then adjusted to meet Born and Huang's conditions of rotational invariance and zero stress. That leaves the modes at the superlattice's own wavevectors as they were calculated.", "There are imaginary modes at 6 of the 6 wavevectors that were calculated. The lowest calculated mode is 128i cm⁻¹ at A. It has 100% of its kinetic energy on O, and moves the atoms mostly perpendicular to c. O moves furthest. So the crystal would distort at 0 K, unless zero-point motion prevents it. Heat can make such a structure stable, which harmonic phonons can't show.", "The optical frequencies at Γ are without the shift of the longitudinal modes, which takes none above the highest.", "The sums over the modes don't count as values, since they need every mode to be real. With every imaginary mode, which is 5.0% of all, taken as a real one of the same size, the sums over the zone give a mean frequency of 360 cm⁻¹, a zero-point energy of 66.9 meV per atom, and at 298 K an entropy of 26.2 and a heat capacity of 18.9 J/(K·mol of atoms). The lowest gap in the spectrum runs from 182 to 201 cm⁻¹.", "The forces are those of its calculated antiferromagnetic order at 0 K.", "The dispersion's lines are in the reciprocal axes of the conventional cell, and run from Γ up to the wave that doubles the primitive cell. A point with * is interpolated, which is least sure for the lowest branches, and can make a real mode imaginary, or an imaginary one real. At ζ = 0 the longitudinal modes have their shift for that direction. The moments make some equivalent directions unlike. Each line is only one of those, and its indices don't say which.", "The remaining notes are on the crystal's structure and ground state.", "The crystal lies 46 meV per atom above another structure of this formula, one from Alexandria in space group R-3.", "A non-collinear magnetic order, of which none was calculated, is likely to be lower."]}, "run_times": {"this_property": ["Our DFT code, r²SCAN+U single point, 101 runs (spin-polarised): from 12 s (24 atoms, 64 k-points) to 52 s (48 atoms, 32 k-points) on 16 vCPUs, summing to 61 min.", "Our DFT code, PBEsol+U single point (24 atoms, 24 k-points, spin-polarised): 15 s on 4 vCPUs (AMD EPYC).", "Our DFT code, PBEsol+U single point (24 atoms, 90 k-points, spin-polarised): 12 s on 16 vCPUs (AMD EPYC).", "Our DFT code, PBEsol+U relaxation (24 atoms, 24 k-points, spin-polarised, 6 steps): 19 s on 16 vCPUs (AMD EPYC).", "Our DFT code, PBEsol+U single point with band energies, 2 runs (24 atoms, 90 k-points, spin-polarised): 8 s (bands at 13 k-points) and 26 s (bands at 47 k-points) on 16 vCPUs (AMD EPYC).", "Our DFT code, PBEsol+U DFPT permittivity and Born charges with their ground state (24 atoms, 48 k-points, further k-points of its own for the field's response, spin-polarised): 67 s on 16 vCPUs (AMD EPYC).", "phonopy, phonon spectrum and thermal properties from given force constants (12 atoms): 7 s on 4 vCPUs (Intel Xeon).", "phonopy, phonon spectrum and thermal properties from given force constants (12 atoms): 37 s on 1 vCPU (Intel Xeon).", "phonopy, phonon density of states from given force constants (12 atoms): 14 s on 1 vCPU (Intel Xeon).", "phonopy, phonon dispersion from given force constants (12 atoms): 1 s on 1 vCPU (Intel Xeon).", "Together these used 17 vCPU-hours."]}}